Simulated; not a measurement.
{"formula": "La12Ni6Si", "space_group": "Im-3", "property": "orbital make-up of the electronic states", "method": {"name": "r²SCAN, with Löwdin's projections of the states", "program": "our DFT code", "known_error": "In our tests on 61 crystals, our DFT code and VASP agreed within 0.05 eV on a centre and 1 point on a share nine times in ten, but another choice of orbitals often changes a share by 10 to 60% of itself, and typically moves a centre by 0.1 eV, or by 0.3 for an early metal's d and 0.7 for a metal's p."}, "notes": ["Our DFT code projects the states on free atoms' orbitals, made orthogonal by Löwdin's method, and our own script averages over energy, so counts and shares are approximate.", "A shell's centre is the mean energy of the middle 80% of its filled states, over all its element's atoms, and its marks are the means around their 10% and 90% points. Its count includes its share of the bonds, so a formally empty shell has one too.", "Energies are from the Fermi level, and states are counted down to −12 eV, or −17 for La 5d and Si 3p. A shell may have gaps between its marks, so its centre is a mean and needn't be a level. Weight in a distant band can pull a mark far out, and the centre too.", "Densities of states are of both spins, and are converged to about 5%, except beside narrow peaks and in dips. Those at the Fermi level are averaged over about 0.1 eV, so beside a steep edge they take in its tail.", "The rest of the states lies in shells that aren't named, such as most elements' outer s, or in no orbital, as between the atoms. Most metals' empty p shells aren't projected on, so their neighbours' counts and shares take in part of that weight.", "The d shell of La is wide enough to take in part of the neighbours' states, so its weight in the filled states and at the Fermi level can be too high.", "The f shell of La is empty in the free atom, so its count is mixed in from other states, and its weight in the filled states and at the Fermi level depends much on the projection."], "structure": {"cell": {"a": 10.133}, "sites": [["La", "24g", 0, 0.1785, 0.3086], ["Ni", "12e", 0.1271, 0, 0.5], ["Si", "2a", 0, 0, 0]], "relaxed_in": "r²SCAN", "starting_structure": "a calculated one from the Alexandria database"}, "values": {"filled_shells": {"La 5d": {"electrons_per_atom": 2.3, "centre_eV": -1.68, "lower_mark_eV": -3.2, "upper_mark_eV": -0.3}, "La 4f": {"electrons_per_atom": 0.2, "centre_eV": -1.47, "lower_mark_eV": -2.7, "upper_mark_eV": -0.2}, "Ni 3d": {"electrons_per_atom": 8.8, "centre_eV": -2.14, "lower_mark_eV": -2.7, "upper_mark_eV": -1.4}, "Si 3p": {"electrons_per_atom": 3.0, "centre_eV": -1.78, "lower_mark_eV": -2.8, "upper_mark_eV": -0.8}}, "states_at_the_fermi_level_per_eV_per_atom": 1.03, "mean_states_per_eV_per_atom_in_ranges_from_the_fermi_level": {"−1.5 to 0 eV": 0.88, "−0.3 to 0 eV": 0.71, "0 to 0.3 eV": 1.22, "0 to 1.5 eV": 1.27}, "shares_at_the_fermi_level_percent": {"La 5d": 66, "Ni 3d": 8, "La 4f": 7, "Si 3p": 2, "the rest": 16}, "states_at_the_fermi_level_per_eV_per_atom_of_its_element": {"La 5d": 1.08, "La 4f": 0.12, "Ni 3d": 0.27, "Si 3p": 0.4}}, "ground_state": {"method": "r²SCAN", "program": "our DFT code", "energy_above_hull_meV_per_atom": 36, "magnetic_order": "none"}, "notes_on_the_results": {"notes": ["Within 1.5 eV of the Fermi level the density of states, per eV and atom and averaged over about 0.1 eV, is highest (1.70) at the upper end of that range. Within 1.5 eV of the Fermi level it is lowest (0.56) at −0.30 eV."]}, "run_times": {"this_property": ["Our DFT code, r²SCAN single point with density of states (19 atoms, 5×5×5 k-mesh, 9×9×9 k-mesh for the density of states): 34 s on 16 vCPUs (AMD EPYC)."]}}